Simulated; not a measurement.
{"material": "Ca on AlGaAs₂(110)", "family": "semiconductors under one contact", "design": {"semiconductor": "AlGaAs2", "face": "(110)", "contact": "Ca"}, "name": "Ca on AlGaAs₂(110)", "semiconductor": "AlGaAs2", "semiconductor_face": "(110)", "contact": "Ca", "contact_structure": "fcc", "contact_space_group": "Fm-3m", "spin": "none, so any magnetic order is left out", "terminating_element": null, "segregated_element": null, "method": "Periodic cells of alternating semiconductor and contact, each with two interfaces and its own orientation of the contact, which takes the strain. The learned potential PET-MAD chose each cell's endings and arrangement. Our DFT code then relaxed all but the semiconductor's middle in r²SCAN (PAW, 480 eV). A barrier joins r²SCAN's Fermi level to the bulk's HSE06 band edges through the electrostatic potential in that middle, with spin–orbit coupling in the valence edge. It and the interface energy are means of the cell's two interfaces. The interface energy is against the bulk semiconductor and the strained contact, whose strain energy is the learned potential's, at the chemical potentials given, which are in the middle of any range that is left free, and against the pure element for any added atoms. That with no reservoir has each cell at the potentials that favour it least, of those that the two crystals allow with the difference between the two mixed elements held as given. A relaxation has settled once its forces are under 0.12 eV/Å and the next step promises under 0.03 eV, or once they are under 0.35 eV/Å and two steps have gained under 0.03 eV.", "check_against_measurements": {"summary": "The calculated electron barriers were compared with 84 published values, for cleanly laid metals and a few silicides on 16 semiconductors, and their difference between two semiconductors under one contact was 0.42 eV off (root mean square), or 0.38 eV without two partly finished cases. Diamond, SiC, GaN and ZnO were then set aside, as their barriers had been 0.6 to 1.2 eV off in separate checks of changing the contact, and on the other eleven it was 0.30 eV off, against 0.58 eV for predicting none, with barriers that were 0.16 eV too low on average, and nearly 0.4 eV on ZnS, ZnTe and CdTe. The difference between two contacts on one III–V crystal was worse than predicting none, and so was that between two nitrides or other such compounds on Si or Ge. On Ge, counting a later comparison, six of the seven contacts that were calculated under 0.35 eV measure 0.49 to 0.60. The ordered alloys, InAs, GaSb, AlSb, AlP, BP, BAs, BeTe, CdSe, the polar faces of CdS, compound contacts on any of these but Si and Ge, hole barriers, interface energies and the effect of changing the face are unchecked.", "properties": {"electron barrier": {"bar": "missed, with an error in a change of 0.42 eV, against a bar of 0.40 and 1.50 for predicting no change, once two partly finished cases are counted", "least_change_taken_as_resolved": "0.45 eV"}}, "failed": {"a barrier's change between two contacts on one III–V crystal": "an error in a change of 0.22 eV, against a bar of 0.40 and 0.17 for predicting no change", "a barrier's change between two nitrides or other such compounds on Si or Ge": "an error in a change of 0.36 eV, against a bar of 0.40 and 0.26 for predicting no change"}}, "notes": ["arsenic's chemical potential is against its layers as r²SCAN relaxed them, which lie much further apart than in grey arsenic", "every interface is clean and at 0 K; the search lets the outer 3 to 4 Å of each crystal mix, which for a reactive metal can take up most or all of the contact, as that may be only 11 Å thick", "the search is short and can miss the lowest arrangement, and the barriers have no image lowering or band bending", "the k-mesh is shifted to leave out the zone's centre, so states at a band's very edge aren't sampled; a negative barrier means that the Fermi level lies in the band, and its size is rough", "VASP supplied the band edges' small steps from the k-mesh to the true extrema, and the spin–orbit shift", "the two mixed elements' chemical potentials differ as the energies of formation of AlAs and GaAs do, or as nearly as the contact allows", "AlGaAs₂ is an ordered crystal, which stands for the alloy with equal parts", "a parent compound's calculated gap is 0.2 to 0.4 eV too narrow, so this crystal's is probably narrower than the real alloy's"], "caution": "Some of these results are doubtful; see the notes after them.", "electron_barrier_eV": 0.45, "hole_barrier_eV": 1.28, "hse06_band_gap_eV": 1.74, "interface_energy_J_per_m2": -2.65, "interface_energy_with_no_reservoir_J_per_m2": -2.27, "values_are": "means over the cells", "cells_without_a_result": 0, "barrier_standard_error_eV": 0.17, "barrier_standard_error_is": "from the difference between a cell's two interfaces", "chemical_potentials_against_the_elements_eV": {"Al": -0.79, "Ga": -0.45, "As": -0.45, "Ca": 0.0}, "cells": [{"contact_face": "(110)", "contact_strains_percent": [2.0, 1.8], "area_angstrom2": 45.5, "formula": "Al11As28Ca15Ga12", "electron_barrier_eV": 0.57, "hole_barrier_eV": 1.17, "interface_energy_J_per_m2": -2.75, "rough_electron_barriers_at_the_semiconductors_upper_and_lower_faces_from_the_field_in_its_middle_eV": [0.26, 0.88], "depth_of_the_deepest_atom_whose_bonding_differs_from_the_bulks_angstrom": 4.0, "k_mesh": [4, 4, 1], "largest_force_eV_per_angstrom": 0.09, "relaxation_settled": true, "thickest_mixed_layer_angstrom": 4.3, "contact_atoms": 15, "contact_atoms_over_3.6_angstrom_from_the_semiconductors": 0, "structure_from_the_learned_potential": {"lattice_angstrom": [[4.015, 5.667, 0.0], [-4.015, 5.667, 0.0], [2.217, 2.508, 36.255]], "species": ["As", "As", "As", "Ca", "Ca", "Ca", "Ca", "As", "As", "Ga", "Ga", "As", "As", "Al", "Al", "Ga", "As", "Ga", "As", "Al", "Al", "As", "As", "Ga", "As", "Ga", "As", "Al", "Al", "As", "As", "Ga", "As", "Ga", "As", "Al", "Al", "As", "As", "Ga", "As", "Ga", "As", "As", "As", "Al", "Al", "Ga", "Ga", "As", "As", "Ca", "Al", "As", "Ca", "Ca", "Ca", "Ca", "As", "As", "Ca", "Ca", "Ca", "Ca", "Ca", "Ca"], "cartesian_positions_angstrom": [[1.987, 7.448, -15.187], [-0.01, 10.276, -12.893], [-0.009, 4.606, -12.892], [0.108, 7.441, -12.765], [-0.145, 1.774, -12.763], [-2.017, 4.606, -10.817], [1.999, 4.589, -10.813], [-2.02, 7.427, -10.49], [1.993, 7.43, -10.388], [-0.034, 6.832, -8.958], [0.018, 1.168, -8.956], [0.0, 10.05, -8.178], [0.011, 4.383, -8.178], [-1.998, 8.47, -8.077], [2.017, 8.508, -8.048], [4.015, 5.667, -6.022], [-2.007, 7.089, -6.022], [0.0, 5.667, -6.022], [2.007, 7.089, -6.022], [2.007, 2.833, -4.015], [2.007, 8.5, -4.015], [0.0, 9.911, -4.015], [0.0, 4.245, -4.015], [4.015, 5.667, -2.007], [-2.007, 7.089, -2.007], [0.0, 5.667, -2.007], [2.007, 7.089, -2.007], [-2.007, 8.5, 0.0], [2.007, 8.5, 0.0], [0.0, 9.911, 0.0], [0.0, 4.245, 0.0], [4.015, 5.667, 2.007], [-2.007, 7.089, 2.007], [0.0, 5.667, 2.007], [2.007, 7.089, 2.007], [-2.007, 8.5, 4.015], [2.007, 8.5, 4.015], [0.0, 9.911, 4.015], [0.0, 4.245, 4.015], [4.015, 5.667, 6.022], [-2.007, 7.089, 6.022], [0.0, 5.667, 6.022], [2.007, 7.089, 6.022], [-0.032, 4.266, 8.012], [0.024, 9.88, 8.069], [-2.031, 8.52, 7.982], [2.023, 8.407, 8.099], [-0.415, 5.595, 10.035], [0.121, 11.353, 10.018], [-2.094, 7.281, 10.111], [2.063, 7.128, 10.278], [1.785, 4.226, 11.13], [-1.232, 3.779, 11.75], [0.388, 10.009, 12.27], [0.146, 7.143, 12.742], [0.224, 1.412, 12.959], [-1.773, 4.252, 14.846], [2.27, 4.255, 14.918], [2.13, 7.057, 14.893], [-1.772, 7.113, 14.934], [0.175, 1.467, 16.919], [0.202, 7.065, 16.981], [2.207, 4.28, 19.089], [-1.817, 4.273, 19.08], [0.197, 1.48, 21.36], [0.201, 7.096, 21.36]]}, "structure_relaxed_in_r2scan": {"lattice_angstrom": [[4.015, 5.667, 0.0], [-4.015, 5.667, 0.0], [2.205, 2.501, 36.24]], "species": ["As", "As", "As", "Ca", "Ca", "Ca", "Ca", "As", "As", "Ga", "Ga", "As", "As", "Al", "Al", "Ga", "As", "Ga", "As", "Al", "Al", "As", "As", "Ga", "As", "Ga", "As", "Al", "Al", "As", "As", "Ga", "As", "Ga", "As", "Al", "Al", "As", "As", "Ga", "As", "Ga", "As", "As", "As", "Al", "Al", "Ga", "Ga", "As", "As", "Ca", "Al", "As", "Ca", "Ca", "Ca", "Ca", "As", "As", "Ca", "Ca", "Ca", "Ca", "Ca", "Ca"], "cartesian_positions_angstrom": [[1.989, 7.439, -15.173], [-0.005, 10.27, -12.887], [-0.003, 4.6, -12.886], [0.134, 7.436, -12.809], [-0.152, 1.768, -12.81], [-2.012, 4.589, -10.87], [2.003, 4.567, -10.87], [-2.006, 7.411, -10.397], [2.007, 7.406, -10.353], [-0.012, 6.79, -8.953], [0.011, 1.124, -8.954], [-0.007, 10.023, -8.151], [-0.004, 4.355, -8.151], [-2.014, 8.49, -8.068], [2.0, 8.504, -8.053], [4.015, 5.667, -6.022], [-2.007, 7.089, -6.022], [0.0, 5.667, -6.022], [2.007, 7.089, -6.022], [2.007, 2.833, -4.015], [2.007, 8.5, -4.015], [0.0, 9.911, -4.015], [0.0, 4.245, -4.015], [4.015, 5.667, -2.007], [-2.007, 7.089, -2.007], [0.0, 5.667, -2.007], [2.007, 7.089, -2.007], [-2.007, 8.5, 0.0], [2.007, 8.5, 0.0], [0.0, 9.911, 0.0], [0.0, 4.245, 0.0], [4.015, 5.667, 2.007], [-2.007, 7.089, 2.007], [0.0, 5.667, 2.007], [2.007, 7.089, 2.007], [-2.007, 8.5, 4.015], [2.007, 8.5, 4.015], [0.0, 9.911, 4.015], [0.0, 4.245, 4.015], [4.015, 5.667, 6.022], [-2.007, 7.089, 6.022], [0.0, 5.667, 6.022], [2.007, 7.089, 6.022], [-0.032, 4.265, 7.988], [0.026, 9.885, 8.061], [-2.036, 8.52, 7.995], [2.031, 8.409, 8.125], [-0.346, 5.656, 9.993], [0.138, 11.365, 10.022], [-2.085, 7.291, 10.105], [2.081, 7.149, 10.288], [1.792, 4.236, 11.162], [-1.206, 3.825, 11.688], [0.424, 10.007, 12.245], [0.128, 7.139, 12.726], [0.199, 1.424, 12.938], [-1.763, 4.269, 14.845], [2.318, 4.277, 15.014], [2.111, 7.067, 14.844], [-1.791, 7.142, 14.887], [0.172, 1.454, 16.91], [0.193, 7.081, 16.962], [2.192, 4.269, 19.082], [-1.808, 4.26, 19.053], [0.193, 1.471, 21.337], [0.196, 7.078, 21.342]]}}, {"contact_face": "(110)", "contact_strains_percent": [2.0, 1.8], "area_angstrom2": 68.3, "formula": "Al21As48Ca21Ga20", "electron_barrier_eV": 0.34, "hole_barrier_eV": 1.4, "interface_energy_J_per_m2": -2.55, "rough_electron_barriers_at_the_semiconductors_upper_and_lower_faces_from_the_field_in_its_middle_eV": [0.49, 0.18], "k_mesh": [4, 4, 1], "largest_force_eV_per_angstrom": 0.077, "relaxation_settled": true, "thickest_mixed_layer_angstrom": 5.4, "contact_atoms": 21, "contact_atoms_over_3.6_angstrom_from_the_semiconductors": 0, "structure_from_the_learned_potential": {"lattice_angstrom": [[4.015, 5.667, 0.0], [-8.029, 5.667, 0.0], [-3.002, 0.479, 39.674]], "species": ["As", "Ca", "Ca", "As", "Ga", "Ca", "As", "As", "Ca", "Ga", "Al", "Ca", "Ca", "As", "As", "Al", "As", "Al", "As", "As", "As", "Ga", "Ga", "Ga", "Al", "Al", "Al", "As", "As", "As", "Ga", "As", "Ga", "As", "Ga", "As", "Al", "Al", "Al", "As", "As", "As", "Ga", "As", "Ga", "As", "Ga", "As", "Al", "Al", "Al", "As", "As", "As", "Ga", "As", "Ga", "As", "Ga", "As", "Al", "Al", "Al", "As", "As", "As", "Ga", "As", "Ga", "As", "Ga", "As", "As", "As", "As", "Al", "Al", "Al", "Ga", "Ga", "Ga", "As", "As", "As", "Al", "As", "As", "Al", "Al", "As", "Ca", "As", "As", "Ca", "Ca", "Ca", "As", "As", "Ca", "Ca", "As", "Ca", "Ca", "Ca", "Ca", "Ca", "Ca", "Ca", "Ca", "Ca"], "cartesian_positions_angstrom": [[-2.001, 10.277, -18.01], [-0.158, 7.848, -16.721], [0.815, 4.626, -17.938], [-1.79, 3.755, -17.248], [1.903, 5.781, -15.432], [-1.454, 10.589, -14.925], [-6.309, 7.684, -14.755], [-2.017, 7.69, -14.427], [-1.382, 4.782, -14.576], [-0.322, 0.866, -13.787], [1.892, 4.183, -13.528], [0.824, 7.217, -12.844], [-4.433, 7.242, -12.572], [-0.056, 4.507, -12.057], [-3.981, 10.123, -12.17], [-1.882, 8.847, -12.171], [-3.832, 4.411, -12.376], [-0.073, 2.152, -11.639], [-1.997, 7.205, -10.18], [-6.126, 7.044, -10.11], [2.109, 7.124, -10.015], [0.038, 5.736, -9.974], [-3.949, 5.565, -10.119], [-4.052, 11.149, -9.902], [-6.064, 8.435, -8.058], [-1.995, 8.472, -8.046], [-1.98, 2.846, -8.011], [0.013, 4.268, -8.03], [-4.006, 4.243, -8.07], [-4.033, 9.787, -7.95], [-4.015, 5.667, -6.022], [-2.007, 7.089, -6.022], [4.015, 5.667, -6.022], [-6.022, 7.089, -6.022], [0.0, 5.667, -6.022], [-2.007, 1.422, -6.022], [-2.007, 8.5, -4.015], [2.007, 2.833, -4.015], [-2.007, 2.833, -4.015], [-4.015, 4.245, -4.015], [-4.015, 9.911, -4.015], [0.0, 4.245, -4.015], [-4.015, 5.667, -2.007], [-2.007, 7.089, -2.007], [4.015, 5.667, -2.007], [-6.022, 7.089, -2.007], [0.0, 5.667, -2.007], [-2.007, 1.422, -2.007], [-2.007, 8.5, 0.0], [-6.022, 8.5, 0.0], [-2.007, 2.833, 0.0], [-4.015, 4.245, 0.0], [-4.015, 9.911, 0.0], [0.0, 4.245, 0.0], [-4.015, 5.667, 2.007], [-2.007, 7.089, 2.007], [4.015, 5.667, 2.007], [-6.022, 7.089, 2.007], [0.0, 5.667, 2.007], [-2.007, 1.422, 2.007], [-2.007, 8.5, 4.015], [-6.022, 8.5, 4.015], [-2.007, 2.833, 4.015], [-4.015, 4.245, 4.015], [-4.015, 9.911, 4.015], [0.0, 4.245, 4.015], [-4.015, 5.667, 6.022], [-2.007, 7.089, 6.022], [4.015, 5.667, 6.022], [-6.022, 7.089, 6.022], [0.0, 5.667, 6.022], [-2.007, 1.422, 6.022], [-4.031, 9.893, 8.104], [-0.01, 4.239, 8.026], [-3.999, 4.235, 7.993], [-1.997, 2.798, 8.058], [-6.053, 8.485, 8.042], [-1.993, 8.509, 7.975], [-4.035, 11.286, 10.158], [0.1, 5.595, 10.033], [-4.108, 5.764, 9.878], [2.022, 7.099, 10.165], [-6.107, 7.13, 10.107], [-1.988, 7.014, 9.974], [-2.128, 9.151, 11.071], [-4.048, 9.745, 12.349], [0.041, 4.335, 12.151], [-2.088, 3.077, 12.04], [-6.104, 8.372, 12.242], [-4.112, 4.454, 11.89], [-0.936, 6.955, 12.962], [-2.697, 2.486, 14.332], [-6.326, 7.373, 14.512], [-4.94, 11.733, 14.197], [-0.268, 3.964, 15.17], [-4.508, 4.929, 14.694], [-2.125, 6.267, 15.504], [-1.579, 9.706, 17.566], [0.218, 7.349, 16.75], [-3.815, 8.621, 15.606], [2.436, 5.203, 17.141], [-0.894, 8.345, 19.996], [-6.831, 6.613, 17.222], [0.676, 4.524, 19.503], [-4.17, 9.194, 19.204], [2.727, 7.257, 19.574], [-3.053, 5.482, 18.127], [0.86, 3.682, 23.378], [1.06, 7.387, 22.72], [-6.206, 6.252, 21.059]]}, "structure_relaxed_in_r2scan": {"lattice_angstrom": [[4.015, 5.667, 0.0], [-8.029, 5.667, 0.0], [-2.979, 0.441, 39.66]], "species": ["As", "Ca", "Ca", "As", "Ga", "Ca", "As", "As", "Ca", "Ga", "Al", "Ca", "Ca", "As", "As", "Al", "As", "Al", "As", "As", "As", "Ga", "Ga", "Ga", "Al", "Al", "Al", "As", "As", "As", "Ga", "As", "Ga", "As", "Ga", "As", "Al", "Al", "Al", "As", "As", "As", "Ga", "As", "Ga", "As", "Ga", "As", "Al", "Al", "Al", "As", "As", "As", "Ga", "As", "Ga", "As", "Ga", "As", "Al", "Al", "Al", "As", "As", "As", "Ga", "As", "Ga", "As", "Ga", "As", "As", "As", "As", "Al", "Al", "Al", "Ga", "Ga", "Ga", "As", "As", "As", "Al", "As", "As", "Al", "Al", "As", "Ca", "As", "As", "Ca", "Ca", "Ca", "As", "As", "Ca", "Ca", "As", "Ca", "Ca", "Ca", "Ca", "Ca", "Ca", "Ca", "Ca", "Ca"], "cartesian_positions_angstrom": [[-1.964, 10.259, -17.945], [-0.182, 7.893, -16.756], [0.791, 4.706, -18.035], [-1.798, 3.795, -17.202], [1.88, 5.816, -15.439], [-1.428, 10.597, -14.957], [-6.284, 7.673, -14.646], [-2.041, 7.707, -14.418], [-1.365, 4.803, -14.563], [-0.371, 0.932, -13.808], [1.929, 4.214, -13.524], [0.813, 7.225, -12.836], [-4.416, 7.247, -12.528], [-0.033, 4.512, -12.046], [-3.966, 10.137, -12.151], [-1.89, 8.864, -12.195], [-3.827, 4.403, -12.358], [-0.074, 2.164, -11.635], [-1.993, 7.215, -10.188], [-6.149, 7.036, -10.105], [2.101, 7.124, -10.012], [0.021, 5.749, -9.969], [-3.943, 5.564, -10.111], [-4.07, 11.149, -9.906], [-6.074, 8.429, -8.079], [-1.996, 8.473, -8.067], [-1.978, 2.841, -8.024], [0.008, 4.271, -8.016], [-4.001, 4.241, -8.046], [-4.042, 9.792, -7.934], [-4.015, 5.667, -6.022], [-2.007, 7.089, -6.022], [4.015, 5.667, -6.022], [-6.022, 7.089, -6.022], [0.0, 5.667, -6.022], [-2.007, 1.422, -6.022], [-2.007, 8.5, -4.015], [2.007, 2.833, -4.015], [-2.007, 2.833, -4.015], [-4.015, 4.245, -4.015], [-4.015, 9.911, -4.015], [0.0, 4.245, -4.015], [-4.015, 5.667, -2.007], [-2.007, 7.089, -2.007], [4.015, 5.667, -2.007], [-6.022, 7.089, -2.007], [0.0, 5.667, -2.007], [-2.007, 1.422, -2.007], [-2.007, 8.5, 0.0], [-6.022, 8.5, 0.0], [-2.007, 2.833, 0.0], [-4.015, 4.245, 0.0], [-4.015, 9.911, 0.0], [0.0, 4.245, 0.0], [-4.015, 5.667, 2.007], [-2.007, 7.089, 2.007], [4.015, 5.667, 2.007], [-6.022, 7.089, 2.007], [0.0, 5.667, 2.007], [-2.007, 1.422, 2.007], [-2.007, 8.5, 4.015], [-6.022, 8.5, 4.015], [-2.007, 2.833, 4.015], [-4.015, 4.245, 4.015], [-4.015, 9.911, 4.015], [0.0, 4.245, 4.015], [-4.015, 5.667, 6.022], [-2.007, 7.089, 6.022], [4.015, 5.667, 6.022], [-6.022, 7.089, 6.022], [0.0, 5.667, 6.022], [-2.007, 1.422, 6.022], [-4.041, 9.907, 8.073], [-0.013, 4.24, 8.015], [-4.012, 4.25, 7.995], [-2.012, 2.807, 8.073], [-6.058, 8.49, 8.053], [-2.007, 8.516, 8.021], [-4.012, 11.258, 10.179], [0.094, 5.601, 10.04], [-4.094, 5.77, 9.91], [2.029, 7.1, 10.144], [-6.104, 7.129, 10.102], [-1.964, 7.019, 9.973], [-2.104, 9.253, 10.953], [-4.03, 9.753, 12.329], [0.055, 4.322, 12.146], [-2.072, 3.079, 12.041], [-6.08, 8.393, 12.249], [-4.077, 4.44, 11.902], [-0.978, 6.96, 12.947], [-2.702, 2.466, 14.307], [-6.317, 7.378, 14.476], [-4.934, 11.71, 14.236], [-0.297, 3.966, 15.222], [-4.491, 4.94, 14.688], [-2.115, 6.301, 15.499], [-1.591, 9.724, 17.54], [0.251, 7.371, 16.774], [-3.823, 8.63, 15.634], [2.475, 5.189, 17.116], [-0.861, 8.354, 19.977], [-6.836, 6.637, 17.193], [0.648, 4.411, 19.384], [-4.158, 9.175, 19.206], [2.697, 7.213, 19.599], [-3.023, 5.456, 18.108], [0.814, 3.64, 23.252], [1.128, 7.432, 22.722], [-6.139, 6.298, 21.011]]}}], "notes_on_the_results": {"notes": ["in cells 1 and 2 the two interfaces together are rich in the semiconductor's anions, as the search could choose among a face's endings and add atoms; a real contact with fewer to draw on could have another barrier", "in cells 1 and 2 none of the contact's atoms is clear of the semiconductor's, so the Fermi level is the reacted layer's, which needn't be a metal", "at electron barriers under 0.18 eV the Fermi level is inside r²SCAN's own conduction band, whose electrons may hold the barrier up", "in all of its cells the two crystals have mixed, so the interface isn't abrupt: the barrier there is that of the mixed layer found, and not of the contact's own crystal and face, and the interface energy includes the heat of that reaction, as far as this thin cell and short search let it go", "the search could add or remove atoms at the chemical potentials given, as if from a reservoir, and the interface energy includes what that gained; had the two crystals been their only source, with pure elements left over or the alloy's proportions shifted, the same cells would give −2.27 J/m², or less if those elements reacted in turn", "in cell 2 the thin contact has sheared, changed its structure or lost its order, as most atoms in its middle have left its crystal's sites, and the interface energy includes what that gained"]}, "run_times": ["structure search with the learned potential PET-MAD, 4 runs (66 to 137 atoms): 335 to 629 s each on 16 vCPUs (AMD EPYC).", "r²SCAN relaxation in our DFT code, 2 runs (66 to 110 atoms): 48 to 122 s each on 16 vCPUs (AMD EPYC).", "r²SCAN single point in our DFT code (66 atoms): 141 s on 16 vCPUs (AMD EPYC).", "r²SCAN single point in our DFT code (110 atoms): 324 s on 16 vCPUs (Intel Xeon)."]}